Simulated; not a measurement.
{"title": "A matched pair for the selective deposition of Mo: MoO₂Br₂, with no inhibitor, on oxidised TiN and on SiO₂", "precursor": "MoO₂Br₂ [dibromodioxomolybdenum]", "co-reactant": "H₂ [hydrogen]", "series": ["Selective deposition: MoO₂Br₂ [dibromodioxomolybdenum], with no inhibitor, on two surfaces. The first is each member in turn, and the second is amorphous SiO₂ with 4.1 OH per nm²", "Selective deposition: each precursor, with no inhibitor, on two surfaces. The first is TiN(111), with a full layer of O in the places of the next N, and H on one O in three, and the second is amorphous SiO₂ with 4.1 OH per nm²"], "method": "Plane-wave PAW DFT, on periodic slabs. Learned potentials quenched any glass and proposed the poses and paths, and r²SCAN+rVV10 refined the lowest, so it gives the structures, bond lengths and charges. The other functionals' energies are single points on those structures, with hybrids only where the slab has a gap. A lower pose or path may exist, and only a few sorts of first reaction were searched.", "known_errors": "Such calculations failed our test of whether they predict a measured selectivity. A kinetic rule, which we fixed beforehand, turned their energies into a call of growth on one surface, on the other, or with no selectivity. It was right for 22 of 50 published cases (44%), where always saying “no selectivity” is right for 25. Of the 25 selective cases it got 6 and had 3 backwards, and it called 9 of the other 25 selective. Where all the functionals agreed it was right for 19 of 38. On 24 further cases it got 11, as does that same guess. This tests the slabs, the energies and that rule together, and says nothing of any one energy's accuracy. The simpler comparisons of rates that are given here weren't tested themselves, and neither they nor the methods' agreement should be read as a forecast of whether or where a film grows. Each surface is one small, ideal patch, which is taken to stay as it is. A rate is that of the most reactive site that was found, however scarce, so a face with few such sites can seem as reactive as one with many. Steps, grain boundaries, dirt, later reactions, the precursor's decomposition in the gas and the growth of nuclei are left out, so a ratio of first steps' rates isn't a film's selectivity. This method's transition states missed our check against measurements: r²SCAN+rVV10 put 18 of 19, mostly of small molecules on silicon and metals, lower against the gas than experiments do, and was off by 0.38 eV on average (76% of their mean size, or 3.7 decades in a rate at 250 °C), and rev-vdW-DF2 by 0.30 eV (59%). A second check judged r²SCAN+rVV10's mean errors by pass marks that we fixed beforehand. Its measurements are mostly of small molecules, and its desorptions mostly of weakly bound ones, near 200 K. The 55 free-energy barriers to desorption from metals were 22% off, mostly too high, which passes, but is no better than guessing one value for all (rev-vdW-DF2 was 30% off, mostly too low, and misses). Without Au and Ag r²SCAN+rVV10's error is 32%, which would miss. The 31 on bare oxides and graphite were 18% off, which passes (rev-vdW-DF2 was 29% off, and misses). The 20 prefactors of desorption were 1.5 decades off, mostly too high, which only just passes, but is no better than guessing one value for all. The 16 free-energy barriers to a first reaction on metals were 26% off, mostly too low, which misses (rev-vdW-DF2 was 26% off, mostly too low, and misses). The 14 free-energy barriers to a layer's decomposition on metals were 51% off, mostly too high, which misses, and is no better than guessing one value for all (rev-vdW-DF2 was 50% off, and misses). The worst was four times too high, in a perfect layer that left its fragments no free site, and 3 more layers gave no value. The 10 chances that a precursor reacts at a collision were 4.2 decades off, too high in 8, which misses, and is no better than guessing one value for all (rev-vdW-DF2 was 4.0 decades off, too high in 8, and misses). About half of those references are our estimates from the dose that saturates a face, whereas the calculation is for its best site. The 12 chances that H₂ or CH₄ reacts at a collision with a metal were 1.6 decades off, too high in 12, which passes (rev-vdW-DF2 was 1.0 decades off, too high in 10, and passes). The 43 full layers' densities were 27% off, which misses. On metals the outcome was right for 42 of 43 molecules that react on heating, and 18 of 27 that leave whole, which misses. Another 5 of its slowest cases hadn't ended. No rate was checked for a precursor of Mo, Ru or Hf, on a native oxide, or for any precursor on a layer. Our oxidised TiN ends in a closed, ordered layer, in which each O is bonded to three Ti, with no terminal OH or open Ti. In r²SCAN+rVV10 at 250 °C, eight inhibitors reacted 3 to 26 decades more slowly on it than on our amorphous TiO₂, so a real, disordered oxide on TiN may be far more reactive. The SiO₂ slab isn't in its lowest form. The values here count from the slab as it was prepared, unless they say otherwise.", "definitions": "Energies are electronic ones, in eV, with no zero-point term. A binding energy, a top and a reaction energy count from the surface and the molecule apart, and are negative where they lie lower. A reaction's top is its highest saddle, or what stands in for one, and its products may lie higher still. Its barrier is that top above the whole molecule's bound state, as it's given. No barrier was searched between that state and the gas or a path's start, so the desorption barrier is taken as the binding's size. A reaction's values are those of the site where its path was followed, and its product may lie lower at another. A table of the fastest reaction's rates takes each method's own fastest at each temperature. A star marks what is bound to the surface, and ·H a molecule or ligand that has taken up a hydrogen.", "rates": {"about": "Rates are by transition-state theory, from each named method's energies on r²SCAN+rVV10's structures, with a value for each temperature. The spread is the range of the methods' logarithms. rev-vdW-DF2 and optB88-vdW are close kin, so their agreement shows little. Gases are ideal, with their translation, rigid rotation, symmetry number and spin. Calculated vibrations are r²SCAN+rVV10's harmonic ones, of the whole molecule and of the surface's light atoms that it engages. A small imaginary one counts as real, and any under 50 cm⁻¹ is raised to that. Estimated vibrations come from a rule of ours, which turns a gas's rigid motions into soft vibrations and is fitted to calculated ones, so their prefactors are only typical ones. On 919 calculated states, most of them outside that fit, it misses the free energy's thermal part by 12% on average (about 13-fold in a rate at 280 °C), and by far more with bulky ligands, so it's shifted to match a like calculated state where there is one. Where H₂ meets a precursor's fragment, the estimate for a top or an added product is instead the median of the like calculated ones, which misses those by 7% on average. Every site is taken to cover 0.2 nm², to match the calculated one, to ignore its neighbours and to trap each molecule that strikes it while it's empty. Desorption follows from that by detailed balance. “At once” marks a constant over kT/h, about 10¹³ s⁻¹, where this theory fails and no spread is given. A reaction's rate is how fast an unreacted site is converted for good, if that were its only reaction. A product can fall back until its by-product leaves, or until a further step uses it up, which is assumed to take a second. Only the time that a site spends unreacted is counted, so a rate can exceed that step's. The rate includes the wait for a molecule, so it can't exceed the collisions, and methods that all reach that limit may still differ on the barrier. Tunnelling, other conformers and a weakly bound molecule's free gliding are left out, so the spread isn't the whole error. These are single steps on an ideal face, and not rates of growth.", "celsius": [250, 400, 550], "pressures_Pa": {"precursor": 10, "co-reactant": 100}}, "surfaces": {"oxidised TiN": {"is": "TiN(111), with a full layer of O in the places of the next N, and H on one O in three", "note": "The full, ordered layer is an idealised ending.", "work_function_eV": {"r²SCAN+rVV10": 3.53}}, "SiO₂": {"is": "amorphous SiO₂ with 4.1 OH per nm²", "note": "This is one patch of 1.5 nm² of one glass, whose sites differ from each other and from other patches'. It has strained small rings, and hollows about 5 Å deep.", "slab's_band_edges_from_the_vacuum_eV": {"r²SCAN+rVV10": {"highest_filled": -8.15, "lowest_empty": -1.93}, "HSE06-D3(BJ)": {"highest_filled": -9.09, "lowest_empty": -1.75}}}}, "precursor_on_the_clean_surfaces": {"oxidised TiN": {"cell": "0.93 nm², 112 atoms before the gas, 3×3 k-points and 540 eV", "doubts": ["Some of these results are doubtful; see the notes after them."], "whole_molecule": {"held_by": "its charge, as an ion, with 2 hydrogen bonds between its O and the face's H and 1 hydrogen bond between its Br and the face's H", "shortest_distances_Å": {"its O to the face's H": 1.52, "its Br to the face's H": 2.21}, "its_most_stretched_bond": "Mo–Br, by 3%", "bader_charge_of_the_bound_molecule_e": -0.54, "binding_energy_eV": {"r²SCAN+rVV10": -1.26, "rev-vdW-DF2": -0.99, "optB88-vdW": -1.16, "spread": "0.27 eV (21%)"}, "vibrations": "calculated", "desorption": {"log10_prefactor_per_second_at_400_C": 17.3, "log10_rate_constant_per_second": {"r²SCAN+rVV10": [5.6, 8.2, 9.8], "rev-vdW-DF2": [8.2, 10.2, 11.5], "optB88-vdW": [6.6, 9.0, 10.5], "spread": [2.6, 2.0, 1.7]}}}, "fastest_reaction_by_r²SCAN+rVV10_at_400_C": {"equation": "O–H* + MoO₂Br₂ → O–MoO₂Br* + HBr", "sort": "exchange of its Br with the face's O–H", "lengths_at_its_top_Å": {"O–H, parting": 1.49, "H–Br, forming": 1.52, "Mo–O, forming": 1.94}, "barrier_eV": {"r²SCAN+rVV10": 1.04, "rev-vdW-DF2": 0.91, "optB88-vdW": 0.9, "spread": "0.14 eV (13%)"}, "top_eV": {"r²SCAN+rVV10": -0.22, "rev-vdW-DF2": -0.08, "optB88-vdW": -0.26, "spread": "0.18 eV (82%)"}, "reaction_energy_with_the_by_product_in_the_gas_eV": {"r²SCAN+rVV10": -0.26, "rev-vdW-DF2": -0.18, "optB88-vdW": -0.32, "spread": "0.14 eV (54%)"}, "desorption_barrier_of_the_by_product_eV": {"r²SCAN+rVV10": 0.5, "rev-vdW-DF2": 0.47, "optB88-vdW": 0.52, "spread": "0.05 eV (10%)"}, "vibrations": "calculated", "log10_prefactor_per_second_at_400_C": 12.6}, "log10_rate_of_the_fastest_reaction_per_site_per_second": {"r²SCAN+rVV10": [1.6, 1.0, 0.7], "rev-vdW-DF2": [0.2, 0.0, -0.2], "optB88-vdW": [2.0, 1.3, 0.9], "spread": [1.8, 1.3, 1.1]}, "other_reactions": [{"equation": "O–H* + MoO₂Br₂ → O–MoOBr₂(OH)*", "r²SCAN+rVV10": {"top_eV": -1.26, "reaction_energy_eV": -1.49}, "notes_on_the_results": {"doubts": ["At 400 °C its product mostly falls back."]}}], "notes_on_the_results": {"doubts": ["The bound molecule is an ion, with a Bader charge of -0.5 e and no bond to the face. Its periodic images repel it, so a lone one would bind more strongly."]}}, "SiO₂": {"cell": "1.45 nm², 101 atoms before the gas, 1×1 k-points and 540 eV", "whole_molecule": {"held_by": "2 hydrogen bonds between its O and the face's H", "shortest_distances_Å": {"its O to the face's H": 1.87}, "bader_charge_of_the_bound_molecule_e": 0.04, "binding_energy_eV": {"r²SCAN+rVV10": -0.89, "rev-vdW-DF2": -0.82, "optB88-vdW": -1.07, "HSE06-D3(BJ)": -1.15, "ωB97M-V": -0.86, "spread": "0.33 eV (37%)"}, "vibrations": "calculated", "desorption": {"log10_prefactor_per_second_at_400_C": 17.6, "log10_rate_constant_per_second": {"r²SCAN+rVV10": [10.3, 11.9, 12.9], "rev-vdW-DF2": [10.9, 12.4, "at once"], "optB88-vdW": [10.6, 11.8], "HSE06-D3(BJ)": [7.8, 10.0, 11.4], "ωB97M-V": [10.6, 13.1]}}}, "fastest_reaction_by_r²SCAN+rVV10_at_400_C": {"equation": "O–H* + MoO₂Br₂ → O–MoO₂Br* + HBr", "sort": "exchange of its Br with the face's O–H", "lengths_at_its_top_Å": {"O–H, parting": 1.15, "H–Br, forming": 1.75, "Mo–O, forming": 2.05}, "barrier_eV": {"r²SCAN+rVV10": 0.84, "rev-vdW-DF2": 0.97, "optB88-vdW": 1.07, "HSE06-D3(BJ)": 1.09, "ωB97M-V": 0.87, "spread": "0.25 eV (30%)"}, "top_eV": {"r²SCAN+rVV10": -0.05, "rev-vdW-DF2": 0.15, "optB88-vdW": 0.01, "HSE06-D3(BJ)": -0.06, "ωB97M-V": 0.01, "spread": "0.21 eV"}, "reaction_energy_with_the_by_product_in_the_gas_eV": {"r²SCAN+rVV10": 0.16, "rev-vdW-DF2": 0.26, "optB88-vdW": 0.13, "HSE06-D3(BJ)": 0.12, "ωB97M-V": 0.05, "spread": "0.21 eV (131%)"}, "desorption_barrier_of_the_by_product_eV": {"r²SCAN+rVV10": 0.38, "rev-vdW-DF2": 0.34, "optB88-vdW": 0.39, "HSE06-D3(BJ)": 0.4, "ωB97M-V": 0.32, "spread": "0.08 eV (21%)"}, "vibrations": "calculated", "log10_prefactor_per_second_at_400_C": 12.6}, "log10_rate_of_the_fastest_reaction_per_site_per_second": {"r²SCAN+rVV10": [-0.5, -0.7, -0.7], "rev-vdW-DF2": [-2.4, -2.1, -1.9], "optB88-vdW": [-1.0, -1.1, -1.0], "HSE06-D3(BJ)": [-0.4, -0.6, -0.7], "ωB97M-V": [-1.1, -1.1, -1.1], "spread": [2.0, 1.2]}, "other_reactions": [{"equation": "O–H* + MoO₂Br₂ → O–MoOBr₂(OH)*", "r²SCAN+rVV10": {"top_eV": -0.3, "reaction_energy_eV": -0.39}, "notes_on_the_results": {"doubts": ["At 400 °C its product mostly falls back."]}}]}}, "co_reactant_on_the_clean_surface": {"oxidised TiN": {"cell": "0.93 nm², 112 atoms before the gas, 3×3 k-points and 540 eV", "whole_molecule": {"held_by": "no bond or hydrogen bond, going by distances", "shortest_distances_Å": {"its H to the face's H": 2.23}, "bader_charge_of_the_bound_molecule_e": 0.0, "binding_energy_eV": {"r²SCAN+rVV10": -0.08, "rev-vdW-DF2": -0.08, "optB88-vdW": -0.1, "spread": "0.02 eV"}, "vibrations": "calculated", "desorption": {"log10_prefactor_per_second_at_400_C": 12.5, "log10_rate_constant_per_second": {"r²SCAN+rVV10": [12.8, 12.8, 12.7], "rev-vdW-DF2": [12.8, 12.8, 12.7], "optB88-vdW": [12.6, 12.6, 12.6], "spread": [0.2, 0.2, 0.1]}}}, "fastest_reaction_by_r²SCAN+rVV10_at_400_C": {"equation": "OH* + H₂ → H* + H₂O", "sort": "condensation of its H–H with the face's O–H group", "lengths_at_its_top_Å": {"H–H, parting": 1.14, "H–O, forming": 1.04, "Ti–H, forming": 1.76}, "barrier_eV": {"r²SCAN+rVV10": 2.64, "rev-vdW-DF2": 2.62, "optB88-vdW": 2.71, "spread": "0.09 eV (3%)"}, "top_eV": {"r²SCAN+rVV10": 2.56, "rev-vdW-DF2": 2.54, "optB88-vdW": 2.6, "spread": "0.06 eV (2%)"}, "reaction_energy_with_the_by_product_in_the_gas_eV": {"r²SCAN+rVV10": 1.66, "rev-vdW-DF2": 1.53, "optB88-vdW": 1.62, "spread": "0.13 eV (8%)"}, "desorption_barrier_of_the_by_product_eV": {"r²SCAN+rVV10": 0.65, "rev-vdW-DF2": 0.59, "optB88-vdW": 0.62, "spread": "0.06 eV (9%)"}, "vibrations": "calculated", "log10_prefactor_per_second_at_400_C": 10.4}, "log10_rate_of_the_fastest_reaction_per_site_per_second": {"r²SCAN+rVV10": [-21.6, -16.0, -12.4], "rev-vdW-DF2": [-21.4, -15.8, -12.2], "optB88-vdW": [-22.0, -16.3, -12.6], "spread": [0.6, 0.5, 0.4]}, "other_reactions": [{"equation": "H₂ → H* + H*", "r²SCAN+rVV10": {"top_eV": 2.7, "reaction_energy_eV": 1.2}, "notes_on_the_results": {"doubts": ["At 400 °C its product mostly falls back."]}}]}}, "co_reactant_on_what_the_precursor_leaves_at_250_C": {"oxidised TiN": {"the_fragment": "It's the product of O–H* + MoO₂Br₂ → O–MoO₂Br* + HBr. The fragment is taken as given. By r²SCAN+rVV10 at 250 °C and 10 Pa it forms at 10^1.6 s⁻¹ for each site. An atom that is called the face's may be the fragment's.", "cell": "0.93 nm², 115 atoms before the gas, 3×3 k-points and 540 eV", "whole_molecule": {"held_by": "no bond or hydrogen bond, going by distances", "shortest_distances_Å": {"its H to the face's H": 2.38}, "bader_charge_of_the_bound_molecule_e": 0.0, "binding_energy_eV": {"r²SCAN+rVV10": -0.07, "rev-vdW-DF2": -0.07, "optB88-vdW": -0.1, "spread": "0.03 eV"}, "vibrations": "calculated", "desorption": {"log10_prefactor_per_second_at_400_C": 11.8, "log10_rate_constant_per_second": {"r²SCAN+rVV10": [12.2, 12.0], "rev-vdW-DF2": [12.2, 12.0], "optB88-vdW": [11.9, 11.9, 11.9]}}}, "fastest_reaction_by_r²SCAN+rVV10_at_400_C": {"equation": "MoO₂Br* + H₂ → MoHO₂* + HBr", "sort": "transfer of its hydrogen to the fragment's Br", "lengths_at_its_top_Å": {"H–H, parting": 1.46, "H–Br, forming": 1.48, "Mo–H, forming": 1.76}, "desorption_barrier_of_the_by_product_eV": {"r²SCAN+rVV10": 0.33, "rev-vdW-DF2": 0.3, "optB88-vdW": 0.37, "spread": "0.07 eV (21%)"}, "vibrations": "calculated and estimated", "log10_prefactor_per_second_at_400_C": 9.8, "notes_on_the_results": {"doubts": ["A path with a saddle 1.50 eV lower was passed over, for its poorer product or its other stages."]}}, "other_reactions": [{"equation": "MoO₂Br* + H₂ → MoHOBr(OH)*", "doubts": ["Some of these results are doubtful; see the notes after them."], "r²SCAN+rVV10": {"reaction_energy_eV": 0.16}, "notes_on_the_results": {"doubts": ["At 400 °C its product mostly falls back.", "A stretch of its way has no located saddle, and a higher one may lie there."]}}]}, "SiO₂": {"the_fragment": "It's the product of O–H* + MoO₂Br₂ → O–MoO₂Br* + HBr. The fragment is taken as given. By r²SCAN+rVV10 at 250 °C and 10 Pa it forms at 10^-0.5 s⁻¹ for each site. An atom that is called the face's may be the fragment's.", "cell": "1.45 nm², 104 atoms before the gas, 1×1 k-points and 540 eV", "whole_molecule": {"held_by": "no bond or hydrogen bond, going by distances", "shortest_distances_Å": {"its H to the face's H": 2.07}, "bader_charge_of_the_bound_molecule_e": 0.01, "binding_energy_eV": {"r²SCAN+rVV10": -0.13, "rev-vdW-DF2": -0.15, "optB88-vdW": -0.17, "HSE06-D3(BJ)": -0.17, "ωB97M-V": -0.14, "spread": "0.04 eV (31%)"}, "vibrations": "calculated", "desorption": {"log10_prefactor_per_second_at_400_C": 12.8, "log10_rate_constant_per_second": {"r²SCAN+rVV10": [12.7, 12.7, 12.7], "rev-vdW-DF2": [12.5, 12.6, 12.6], "optB88-vdW": [12.3, 12.4, 12.5], "HSE06-D3(BJ)": [12.3, 12.5, 12.5], "ωB97M-V": [12.6, 12.6, 12.7], "spread": [0.4, 0.3, 0.2]}}}, "fastest_reaction_by_r²SCAN+rVV10_at_400_C": {"equation": "MoO₂Br* + H₂ → MoHO₂* + HBr", "sort": "transfer of its hydrogen to the fragment's Br", "the_same_with_the_product_settled_to_a_lower_form_which_the_rates_do_not_use_eV": {"r²SCAN+rVV10": 1.07, "rev-vdW-DF2": 1.04, "optB88-vdW": 1.12, "HSE06-D3(BJ)": 0.94, "ωB97M-V": 0.86, "spread": "0.26 eV (24%)"}, "desorption_barrier_of_the_by_product_eV": {"r²SCAN+rVV10": 0.33, "rev-vdW-DF2": 0.3, "optB88-vdW": 0.32, "HSE06-D3(BJ)": 0.3, "ωB97M-V": 0.1, "spread": "0.23 eV (70%)"}, "vibrations": "calculated", "notes_on_the_results": {"doubts": ["Its energy rises all the way to its products, with no transition state."]}}, "other_reactions": [{"equation": "MoO₂Br* + H₂ → MoHOBr(OH)*", "doubts": ["Some of these results are doubtful; see the notes after them."], "r²SCAN+rVV10": {"reaction_energy_eV": -0.04}, "notes_on_the_results": {"doubts": ["At 400 °C its product mostly falls back.", "Another proposed path, which might be lower, came to nothing in DFT."]}}]}}, "comparison": {"about": "These are calculated steps on ideal slabs, and no forecast of whether or where a film grows, even where the methods agree. A rule that we built on such steps called 22 of 50 published cases of selective deposition rightly (44%), where always saying “no selectivity” gets 25. What follows comes from the same states as the rates above. The precursor's uptake is how often an empty site gains it for at least a second. Where the bound molecule stays that long, every collision is assumed to count, less any that a calculated saddle before that state turns back. Otherwise it's the collisions times the chance of its likeliest reaction that leaves its central atom there. It has a range where a product can fall back or carry that atom off, or where the whole molecule, if it ignored its neighbours, would fill most sites but leaves within a second, as the further step that uses that state up takes a second or no time. Where r²SCAN+rVV10 has a by-product leave within that second, its calculated exit is the further step, and gives no range.", "log10_of_the_precursor's_uptake_on_oxidised TiN_over_that_on_SiO₂": {"r²SCAN+rVV10": ["-0.4 to 4.6", "-0.3 to 4.7", "-0.2 to 4.7"], "rev-vdW-DF2": ["-0.5 to 6.5", "-0.3 to 6.2", "-0.2 to 5.9"], "optB88-vdW": ["0.1 to 5.2", "0.1 to 5.1", "0.1 to 5.1"], "spread": [1.9, 1.2]}, "at_400_C": "By r²SCAN+rVV10, on oxidised TiN the precursor is taken up by reacting (O–H* + MoO₂Br₂ → O–MoO₂Br* + HBr), at about 10^1 s⁻¹, or at about 10^4 s⁻¹ if the product of another path (O–H* + MoO₂Br₂ → O–MoOBr₂(OH)*), which can fall back, is used up at once. On oxidised TiN that reaction may have an easier way than the one that is given, so the rate may be too low. On SiO₂ the precursor is taken up by reacting (O–H* + MoO₂Br₂ → O–MoO₂Br* + HBr), at about 10^-1 s⁻¹, or at about 10^1 s⁻¹ if the product of another path (O–H* + MoO₂Br₂ → O–MoOBr₂(OH)*), which can fall back, is used up at once. Its calculated uptake is left undecided between the two by all 3 methods."}, "run_times": {"about": "Measured hours of all the calculations that this pair draws on, most of which other records share. A card is a GPU.", "programs": ["dft", "dft", "PET-MAD-S 1.6.0", "simple-dftd3 1.7"], "r²SCAN+rVV10": {"core_hours": 1899.26}, "rev-vdW-DF2": {"core_hours": 76.27}, "optB88-vdW": {"core_hours": 88.54}, "HSE06-D3(BJ)": {"core_hours": 5.14, "card_hours": 0.06}, "ωB97M-V": {"core_hours": 31.94, "card_hours": 0.12}, "searches, and other runs": {"core_hours": 254.58, "card_hours": 0.12}}}